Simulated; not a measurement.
{"formula": "Cr5Te8", "space_group": "C2/m", "property": "relaxed structure and formation energy", "method": {"name": "r²SCAN+rVV10", "program": "dft"}, "notes": ["A learned potential took the relaxation's first steps, and DFT finished it. No distortion of lower symmetry was looked for, except any that an order of spins or orbitals brings, so the crystal may be unstable against one.", "The values with spin–orbit coupling rest on a further run, with no atom moved and the spins started along c. All the others leave it out.", "The hull is built from a list of measured and predicted phases of these elements, in the same method. Most of those were relaxed by a learned potential and then loosely by DFT, which in a few left the potential's cell as it was.", "In our tests the cohesive energies of 22 transition metals missed by 0.4 eV per atom on average, and a compound carries its elements' errors in proportion.", "The states at the Fermi level are averaged over about 0.1 eV.", "A label such as Cr1 counts that element's sites, in the structure's order.", "The formation energy is relative to antiferromagnetic bcc Cr and trigonal Te.", "The relaxed crystal is itself among the listed phases, one from the Materials Project.", "r²SCAN+rVV10 can give a metal moments that are too large, or that the real one lacks, and can choose the wrong order.", "r²SCAN's large moments on Cr made several metals' volumes over 5% too large in our tests."], "structure": {"cell": {"a": 12.231, "b": 7.882, "c": 9.097, "beta": 131.52}, "sites": [["Cr", "2a", 0, 0, 0], ["Cr", "4h", 0, 0.2655, 0.5], ["Cr", "4i", 0.265, 0, 0.0096], ["Te", "4i", 0.0304, 0, 0.3284], ["Te", "4i", 0.4524, 0, 0.6659], ["Te", "8j", 0.2109, 0.2464, 0.1698]], "relaxed_in": "r²SCAN+rVV10", "before_relaxation": {"source": "a calculated one from the Materials Project", "space_group": "C2/m", "cell": {"a": 12.378, "b": 7.933, "c": 9.178, "beta": 131.68}, "sites": [["Cr", "2a", 0, 0, 0], ["Cr", "4h", 0, 0.2655, 0.5], ["Cr", "4i", 0.2655, 0, 0.0098], ["Te", "4i", 0.0276, 0, 0.3262], ["Te", "4i", 0.4542, 0, 0.6657], ["Te", "8j", 0.2118, 0.2453, 0.1689]]}}, "values": {"formation_energy_eV_per_atom": -0.442, "energy_above_hull_meV_per_atom": 0, "cohesive_energy_eV_per_atom": 3.42, "band_gap_eV": 0.0, "states_at_fermi_level_per_eV_per_atom": 0.28, "unenhanced_sommerfeld_coefficient_mJ_per_K2_per_mol_of_atoms": 0.67, "density_g_per_cm3": 6.48, "volume_Å3_per_atom": 25.26, "magnetic_order": "ferromagnetic", "kind_of_order_is_decided_in_this_method": true, "net_moment_μB_per_formula_unit": 14.5, "formation_energy_with_spin_orbit_eV_per_atom": -0.44, "band_gap_with_spin_orbit_eV": 0.0, "states_at_fermi_level_with_spin_orbit_per_eV_per_atom": 0.27, "dimensions_of_bonding": 3, "is_polar": false, "nearest_neighbours_Å": {"Cr–Te": 2.67}, "neighbours": {"Cr1": "6 Te (4 at 2.74 and 2 at 2.76 Å) [CrTe₆ octahedron]", "Cr2": "6 Te (2 at 2.68, 2 at 2.73 and 2 at 2.78 Å) [CrTe₆ octahedron, angles 82 to 93°]", "Cr3": "6 Te at 2.67 to 2.79 Å [CrTe₆ octahedron, angles 85 to 95°]", "Te1": "4 Cr (1 at 2.76, 2 at 2.78 and 1 at 2.79 Å)", "Te2": "3 Cr (1 at 2.67 and 2 at 2.68 Å)", "Te3": "4 Cr at 2.72 to 2.76 Å"}, "shortest_distances_of_other_pairs_Å": {"Cr–Cr": 3.18}, "lowest_mixture_of_other_formulas": [{"formula": "Cr2Te3", "space_group": "P-31c", "share_of_atoms": 0.897, "formation_energy_eV_per_atom": -0.454, "structure_is_from": "the Materials Project"}, {"formula": "CrTe3", "space_group": "P2_1/c", "share_of_atoms": 0.103, "formation_energy_eV_per_atom": -0.285, "structure_is_from": "the Materials Project"}], "energy_above_that_mixture_meV_per_atom": -5}, "measured": ["Measured on CrTe1.6 (alloy, C2/m): saturation moment per atom 0.9231 μB (saturation magnetization)."], "notes_on_the_results": {"notes": ["Through its 6 Te, Cr1 shares faces with 2 Cr, and corners with 12 Cr (Cr–Te–Cr 128 to 130°). Through its 6 Te, Cr2 shares edges with 6 Cr, and corners with 4 Cr (Cr–Te–Cr 130°). Through its 6 Te, Cr3 shares a face with 1 Cr, edges with 6 Cr, and corners with 2 Cr (Cr–Te–Cr 128°).", "Another structure of this formula, one built by analogy in space group P-1, lies 6 meV per atom above the crystal.", "Its electrons could fill whole bands, but these overlap the next by at least 1.33 eV."], "on_the_method": {"known_error": "On compounds with a large volume per atom in our tests, it missed measured formation enthalpies by 0.06 eV per atom and volumes by 1.7% on average. Its competing phases and elements may have used any of our builds. Put on one zero, their energies agreed within 0.13 meV per atom in nine of ten, but about one magnetic run in fifty ended in another state."}}, "run_times": {"relaxation_and_ground_state": ["The learned potential PET-OMat, first guess at the structure, which DFT may not use (13 atoms): 8 s on 4 vCPUs (Intel Xeon).", "r²SCAN+rVV10 single point (13 atoms, 32 k-points, spin-polarised): 22 s on 4 vCPUs (AMD EPYC).", "r²SCAN+rVV10 single point, 28 runs (spin-polarised): from 12 s (13 atoms, 160 k-points, light settings) to 43 s (26 atoms, 128 k-points) on 16 vCPUs, summing to 11 min.", "r²SCAN+rVV10 relaxation, 2 runs (spin-polarised, 5 steps): 31 s (13 atoms, 5×5×5 k-mesh) and 54 s (26 atoms, 64 k-points) on 16 vCPUs (AMD EPYC).", "r²SCAN+rVV10 single point with band energies (13 atoms, 256 k-points, bands at 213 k-points, spin-polarised): 46 s on 16 vCPUs (AMD EPYC).", "r²SCAN+rVV10 single point with density of states (13 atoms, 60 k-points, 480-point k-mesh for the density of states, spin-polarised): 26 s on 16 vCPUs (AMD EPYC).", "r²SCAN+rVV10+SOC single point with density of states (13 atoms, 60 k-points, 480-point k-mesh for the density of states): 87 s on 16 vCPUs (AMD EPYC).", "Together these used 4.1 vCPU-hours."]}}